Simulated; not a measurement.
{"formula": "CaAlIrO6", "space_group": "P-31c", "property": "band gap", "method": {"name": "HSE06, without phonons or spin–orbit coupling", "program": "dft", "known_error": "In our one test on a magnet of a 4d or 5d metal HSE06's gap was about 2 eV wider than the measured one, and in 44 magnetic insulators of 3d metals it missed by 0.7 eV on average."}, "notes": ["Whether the gap is direct is judged in the zone of the magnetic cell, which is twice as large as the crystal's primitive cell and folds its bands.", "HSE06 with spin–orbit coupling isn't set up here for magnets.", "Spin–orbit coupling, which is left out, may change this gap.", "An atomic sphere holds only a third to three quarters of a 4d or 5d ion's spin.", "The remaining notes are on the crystal's structure and ground state.", "Without a U, r²SCAN can turn an insulating oxide or halide with moments into a metal.", "The magnetic orders were compared without spin–orbit coupling, which is strong on Ir, and can change which is lowest.", "r²SCAN can give a metal moments that are too large, or that the real one lacks, and can choose the wrong order."], "caution": "Some of these results are doubtful; see the notes after them.", "values": {"band_gap_eV": 0.46, "gap_type": "indirect", "least_direct_gap_eV": 0.63, "band_gap_with_spin_orbit_eV": null, "sizes_of_the_largest_moments_within_atomic_spheres_μB": {"Ir": 0.84, "O": 0.23}}, "structure": {"cell": {"a": 4.999, "c": 10.068}, "sites": [["Ca", "2b", 0, 0, 0], ["Al", "2c", "1/3", "2/3", 0.25], ["Ir", "2d", "2/3", "1/3", 0.25], ["O", "12i", 0.001, 0.3687, 0.1475]], "relaxed_in": "r²SCAN", "starting_structure": "a calculated one from the Alexandria database"}, "ground_state": {"method": "r²SCAN", "program": "dft", "energy_above_hull_meV_per_atom": 70, "band_gap_eV": 0.0, "band_gap_with_spin_orbit_eV": 0.0, "magnetic_order": "antiferromagnetic", "kind_of_order_is_decided_in_this_method": false}, "notes_on_the_results": {"notes": ["HSE06 can hold up moments and open a false gap in a compound of a 4d or 5d metal that is really a metal, as many ruthenates and molybdates are.", "The remaining notes are on the crystal's structure and ground state.", "The magnetic order is undecided, since the states that were compared may fill their orbitals differently.", "In its magnetic order, a distortion strains the crystal by up to 0.5% and shifts atoms by up to 0.02 Å, which is averaged out in the structure that is given.", "Spin–orbit coupling takes the ground state's density of states at the Fermi level from 0.22 to 0.30 per eV per atom."]}, "run_times": {"this_property": ["HSE06 single point with band energies, 2 runs (36 atoms, 45 k-points, bands at 13 k-points, spin-polarised): 2.1 min each on 32 vCPUs (AMD EPYC).", "PBEsol+U single point, 4 runs (36 atoms, 6 k-points, spin-polarised): 12 to 22 s each on 4 vCPUs (AMD EPYC), summing to 69 s.", "PBEsol+U search for the lowest filling of the orbitals (36 atoms, 6 k-points, spin-polarised, light settings): 2.2 min on 4 vCPUs (AMD EPYC).", "HSE06 single point with band energies (36 atoms, 45 k-points, bands at 13 k-points, spin-polarised): 20 min on 32 vCPUs (AMD EPYC).", "Together these used 13 vCPU-hours."]}}